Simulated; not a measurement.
{"formula": "BiAmO3", "space_group": "C2/m", "property": "electric field gradients and quadrupole couplings", "method": {"name": "r²SCAN", "program": "dft", "known_error": "In our tests on 74 crystals, none a known magnet or with a U, 83 quadrupole couplings lay typically 10% from the measured ones, but small ones can be far off, and in four salts with nearly degenerate d orbitals Fe's Mössbauer splittings were mostly 1.6 to 3 times too large."}, "notes": ["The gradients are for atoms at rest. Vzz is the tensor's principal value of largest size. A coupling is the size of eQVzz/h, for the isotope's tabulated quadrupole moment Q (Stone, IAEA, INDC(NDS)-0833, 2021, and for Bi arXiv:2503.19488). A site's number counts its element's sites in the structure's order. The gradients are calculated with harder PAW data than usual, which can change the gradients at elements other than Bi by about a tenth.", "Spin–orbit coupling is left out, which can move the gradients at and beside Bi and Am. In our tests it moved some heavy elements' by next to nothing, and Bi's in Bi₂Se₃ by over half.", "The gradients are those of the magnetic state, whose order, uneven filling of the orbitals or slight distortion can give a site a gradient or an asymmetry that the structure's symmetry forbids. Where it makes a site's atoms differ, the largest is given. An NQR line leaves out the hyperfine field of that order, which would split it.", "The remaining notes are on the crystal's structure and ground state.", "Nearly all the compounds of Am from which the hull is built are copies of like elements' compounds, so a missing competing phase is likelier than usual.", "A partly filled 5f shell has several states in r²SCAN, and a calculation can end in one that is up to 0.1 eV per atom above the lowest, with another gap and another ranking of the magnetic orders. In our tests against measurement, r²SCAN bound trivalent americium too weakly, by about 0.8 eV for each Am atom, and tetravalent by 0.4. So it can make americium divalent where it really isn't.", "The ground state's moments on americium are the spins alone, without the orbital moments that spin–orbit coupling brings. In trivalent americium, the usual kind, the orbital moment cancels the spin, so americium may really have no moment.", "r²SCAN puts the filled 5f levels of americium too high and the empty ones too low, so the real gap may be much wider than r²SCAN's, as it was by 1.5 to 2 eV in our tests of three dioxides.", "The ground state's two gaps alone don't show whether spin–orbit coupling has inverted the bands.", "With spin–orbit coupling a gap in r²SCAN is usually too narrow, unless the bands are inverted, so it needn't be nearer the real one than the gap without.", "r²SCAN can choose the wrong magnetic order, or give one to a crystal that really has none."], "caution": "Some of these results are doubtful; see the notes after them.", "values": {"sites": {"Bi": {"Vzz_1e21_V_per_m2": -50.7, "asymmetry": 0.18, "Vzz_axis": "at 26° to its shortest bond (to O)", "isotope": "209Bi", "quadrupole_coupling_size_MHz": 518, "highest_NQR_line_MHz": 86.0}, "Am": {"Vzz_1e21_V_per_m2": null}, "O1": {"Vzz_1e21_V_per_m2": 6.11, "asymmetry": 0.31, "isotope": "17O", "quadrupole_coupling_size_MHz": 3.78, "highest_NQR_line_MHz": 1.11}, "O2": {"Vzz_1e21_V_per_m2": 3.23, "asymmetry": 0.28, "isotope": "17O", "quadrupole_coupling_size_MHz": 2.0, "highest_NQR_line_MHz": 0.59}, "O3": {"Vzz_1e21_V_per_m2": -6.0, "asymmetry": 0.86, "isotope": "17O", "quadrupole_coupling_size_MHz": 3.71, "highest_NQR_line_MHz": 1.0}}}, "structure": {"cell": {"a": 12.985, "b": 3.917, "c": 6.919, "beta": 105.45}, "sites": [["Bi", "4i", 0.1108, 0, 0.3644], ["Am", "4i", 0.3729, 0, 0.0866], ["O", "4i", 0.0604, 0, 0.7115], ["O", "4i", 0.1971, 0, 0.1114], ["O", "4i", 0.4305, 0, 0.7843]], "relaxed_in": "r²SCAN", "starting_structure": "a guess, made by putting other elements into another crystal's structure, with its cell estimated from like compounds, by learned potentials and a fit to DFT's volumes"}, "ground_state": {"method": "r²SCAN", "program": "dft", "energy_above_hull_meV_per_atom": 50, "magnetic_order": "antiferromagnetic"}, "notes_on_the_results": {"notes": ["In 10²¹ V/m², Vzz comes out as +21.2 (asymmetry 0.29) at Am. That isn't given as a value, since the f shell may be partly filled, and this calculation can't be relied on for which of its orbitals are filled.", "By Löwdin's projections, Bi's p orbital along the axis of Vzz holds 0.71 electrons, and the two across it 0.54 each on average. These counts move charge from anions to cations, so they compare only between sites with like neighbours, and to about 0.03 electron. In our tests an imbalance of under 0.2 electron followed the gradient poorly.", "Where the asymmetry is near 1, Vzz's sign and axis say little.", "The remaining notes are on the crystal's structure and ground state.", "The crystal's relaxation moved far from the starting structure."]}, "run_times": {"this_property": ["r²SCAN single point with electric field gradients (20 atoms, 120 k-points, spin-polarised, 800 eV cutoff): 2.4 min on 16 vCPUs (Intel Xeon).", "r²SCAN single point (20 atoms, 120 k-points, spin-polarised): 48 s on 16 vCPUs (Intel Xeon).", "Together these used 51 vCPU-minutes."]}}